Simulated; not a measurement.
{"step": "SiClF* → SiF* + Cl*", "face": "δ-Ni₂Si(100)", "about": "Part of a network of reactions for the thermal atomic layer deposition of Ni2Si on itself. The slab was cut from the crystal at rev-vdW-DF2's lattice (a = 5.016, b = 3.715, c = 7.040 Å), and is 6.9 Å thick, with its lowest 44% of atoms held and Ni outermost. In rev-vdW-DF2 it had the lowest surface energy, by only 1 to 3%, of 57 endings of 9 low-index faces that aren't polar, each in its smallest cell, at chemical potentials midway between those of the film's equilibria with its two neighbouring solids. In rev-vdW-DF2's tests of this slab with Cl, CO and an adatom, a finer k-mesh than the energies' moved an energy of adsorption by up to 0.007 eV (0.5%), a wider cell (where the site was the same) by 0.009 eV (0.7%), and more held layers by 0.07 eV (5.0%), where the percentages are of those energies' mean size. The film is taken to be this form of the crystal, though it may grow in another, or be amorphous.", "method": "Plane-wave PAW DFT in our DFT code. rev-vdW-DF2 made the structures and vibrations, from starts that learned potentials proposed, and r²SCAN+rVV10, optB88-vdW and RPBE are single points on those structures. optB88-vdW is close kin to rev-vdW-DF2, so their agreement shows little, and RPBE has no dispersion, so it binds large fragments too weakly. A star marks what is adsorbed. Each fragment is alone in its cell on a clean face, where a film that grows is crowded and rough. Energies are electronic, with no zero-point energy unless they say so. The slab is Ni48Si24, with its lowest 32 atoms held, in a cell of 1.05 nm² by 22.5 Å, with a dipole correction. Its k-mesh is 2×2 shifted for structures and 3×3 for energies, which are extrapolated from a Gaussian smearing of 0.2 eV. Each energy had a search for lower electronic states. rev-vdW-DF2's also tested for a magnet, and the other methods have spin only where it found one. Wavenumbers are with the slab held still, so by the reduced mass the stretch of a bond to one of its atoms is too low, by up to about half where that atom is much the lighter. Reactants and products are each at their lowest found, and apart, from runs that aren't among those timed here. Atoms count as bonded within 1.22 times the sum of their covalent radii plus 0.1 Å, and hollows of different stacking aren't told apart.", "search": "The learned potential PET-MAD began 18 scans and 40 guesses with the bonds half made, and refined the lowest, which it also tried at 24 other places. Another learned potential climbed from 32 copies of the lowest tops. DFT tried 2 of the lowest paths, and a lower one may exist. Moves between sites and conformers are taken to be faster than the step. One calculator jumped between all these structures, which is the likely cause of any warning on its trajectory's energy.", "known_errors": ["Against 15 barriers of small molecules on Ru, Rh, Ir and NiAl, derived from measurements (three are those of functionals that match molecular beams, one of them RPBE), the mean absolute error was 0.41 eV (46% of the mean size) in rev-vdW-DF2, 0.50 (55%) in r²SCAN+rVV10, 0.35 (39%) in optB88-vdW and 0.16 (18%) in RPBE. On average rev-vdW-DF2 put the 7 from the gas 0.56 eV (77%) too low, the 5 splittings on the surface 0.29 eV (31%) too low and the 3 recombinations 0.28 eV (22%) too high. In rev-vdW-DF2, 29 differences between them of over 0.2 eV (0.87 on average) were 58% off, and 86% had the right sign. So rev-vdW-DF2 missed our pass mark (0.2 eV and 25%, with differences under 50% off and 85% right in sign). RPBE met it. Trends between faces are barely tested. No measured case had a halogen, a precursor or a large ligand, or was on Mo or a silicide.", "A random 162 steps were searched again on PET-MAD alone, about three times as hard and from another seed. In rev-vdW-DF2 its top was over 0.1 eV lower (about 14% of a typical barrier) in 24, and that much higher in 11. Only 10 of the lower ones were converged saddles that lead to the products, and those were at most 0.5 eV lower.", "As a test of the program alone, VASP made r²SCAN+rVV10 single points on the same structures for 1099 steps of smaller fragments without spin. Its barriers differed from our DFT code's by a mean 0.004 eV (0.6% of their mean size), and by at most 0.03."], "outcome": "The top is a saddle that was converged on DFT's forces, with a negative curvature along its mode. DFT relaxations from its two sides gave the structures before and after it. Those could stop at 0.05 eV/Å, so either may be a shelf and no true minimum.", "top_above_the_reactants_eV": {"rev-vdW-DF2": 0.15, "r²SCAN+rVV10": 0.24, "optB88-vdW": 0.14, "RPBE": 0.17, "range": "0.10 eV, 57% of their mean size (0.10 eV without RPBE)"}, "reaction_energy_eV": {"rev-vdW-DF2": -0.07, "r²SCAN+rVV10": 0.11, "optB88-vdW": -0.09, "RPBE": -0.22, "range": "0.33 eV, 269% of their mean size (0.20 eV without RPBE)", "signs": "differ"}, "rates": {"about": "By transition-state theory, at kT/h over the highest in free energy of the top and the two sides, with no tunnelling, diffusion or count of equivalent paths. Where two fragments meet, a constant is per site, and is to be multiplied by both coverages. The adsorbate's atoms vibrate harmonically on a rigid slab, with imaginary modes and those under 50 cm⁻¹ raised to that, which understates the entropy of what is loosely bound.", "°C": [200, 300, 400], "forward": {"rev-vdW-DF2_zero_point_change_to_the_top_eV": -0.02, "rev-vdW-DF2_prefactor_over_the_top_at_300_°C_per_s": "3.7e+12", "log10_rate_constant_per_s": {"rev-vdW-DF2": [11.1, 11.4, 11.6], "r²SCAN+rVV10": [10.2, 10.6, 10.9], "optB88-vdW": [11.3, 11.5, 11.7], "RPBE": [10.9, 11.2, 11.4], "range": [1.1, 0.9, 0.8], "range_without_RPBE": [1.1, 0.9, 0.8]}}, "backward": {"rev-vdW-DF2_zero_point_change_to_the_top_eV": 0.0, "rev-vdW-DF2_prefactor_over_the_top_at_300_°C_per_s": "2.8e+12", "log10_rate_constant_per_s": {"rev-vdW-DF2": [10.1, 10.6, 10.8], "r²SCAN+rVV10": [11.1, 11.3, 11.5], "optB88-vdW": [10.0, 10.4, 10.8], "RPBE": [8.3, 9.0, 9.5], "range": [2.8, 2.3, 2.0], "range_without_RPBE": [1.1, 0.9, 0.7]}}}, "in_rev-vdW-DF2": {"apart": {"SiClF*": "Si to 3 Ni and 1 Si; Cl to 1 Ni", "Cl*": "Cl to 2 Ni", "SiF*": "Si to 4 Ni and 1 Si"}, "along_the_path": {"before": {"eV_against_the_top_on_the_structures_mesh": -0.04, "parting_Si2–Cl3_Å": 2.37, "bonded": "Si to 2 Ni and 1 Si; Cl to 2 Ni"}, "top": {"eV_against_the_top_on_the_structures_mesh": 0.0, "parting_Si2–Cl3_Å": 2.84, "bonded": "Si to 2 Ni and 1 Si; Cl to 2 Ni"}, "after": {"eV_against_the_top_on_the_structures_mesh": -0.1, "parting_Si2–Cl3_Å": 4.1, "bonded": "Si to 4 Ni and 3 Si; Cl to 2 Ni"}}, "at_the_top": {"bonds_to_the_slab_Å": {"Si2–Ni(s)": [2.22, 2.22], "Si2–Si(s)": [2.53], "Cl3–Ni(s)": [2.33, 2.33]}, "own_bonds_Å": {"F1–Si2": 1.61}, "bader_charge_e": -0.05, "bader_charges_e": {"F1": -0.85, "Si2": 1.32, "Cl3": -0.51}, "work_function_eV": {"clean": 4.95, "with_it": 5.36}, "d_band_centre_of_the_bonded_atoms_when_clean_eV": -1.48, "largest_move_of_a_slab_atom_Å": 0.66, "wavenumbers_cm-1": "56i 58 119 148 157 221 224 289 846", "structure_Å": "F1 0.00 0.00 2.31; Si2 -0.38 -0.40 0.80; Cl3 -2.22 -2.35 1.74; Si(s) -1.36 -1.44 -1.29; Ni(s) 0.84 -1.70 -0.53; Ni(s) -1.74 0.74 -0.53; Ni(s) -3.37 -1.23 0.06; Ni(s) -1.04 -3.43 0.06"}}, "run_times": ["a search for a fragment's poses with the learned potential PET-MAD (75 atoms): 636 s on 16 vCPUs (Intel Xeon).", "a search for a step's saddles with the learned potential PET-MAD (75 atoms): 948 s on 16 vCPUs (Intel Xeon).", "rev-vdW-DF2 search for a saddle and its ends in our DFT code, with the learned potential PET-MAD choosing the steps (75 atoms): 734 s on 16 vCPUs (Intel Xeon).", "rev-vdW-DF2 relaxation of a slab in our DFT code (72 atoms): 23 s on 16 vCPUs (AMD EPYC).", "rev-vdW-DF2 single point on a slab in our DFT code, with a search for lower electronic states, 3 runs (72 to 75 atoms): 21 to 220 s each on 16 vCPUs (AMD EPYC).", "r²SCAN+rVV10 single point on a slab in our DFT code, with a search for lower electronic states, 2 runs (72 to 75 atoms): 89 to 506 s each on 16 vCPUs (AMD EPYC, Intel Xeon).", "optB88-vdW single point on a slab in our DFT code, with a search for lower electronic states, 2 runs (72 to 75 atoms): 32 to 43 s each on 16 vCPUs (AMD EPYC).", "RPBE single point on a slab in our DFT code, with a search for lower electronic states, 2 runs (72 to 75 atoms): 26 to 40 s each on 16 vCPUs (AMD EPYC).", "searches for saddles and their ends with a learned potential, and not DFT (75 atoms): 7 s on one shared H100.", "rev-vdW-DF2 force constants of an adsorbate by finite differences in our DFT code (75 atoms): 201 s on 16 vCPUs (AMD EPYC)."]}